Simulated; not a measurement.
{"material": "Li(110) on Ti-ended Ti₂AlN(0001) (211 MAX structure)", "family": "metal films on conducting carbides and nitrides", "design": {"metal": "Li(110)", "substrate": "Ti2AlN(0001):Ti"}, "interface": "Li(110) on Ti-ended Ti₂AlN(0001) (211 MAX structure)", "metal_structure": "bcc", "model": "A clean film on a clean face, at 0 K. It is strained to a common cell with at least six of its atoms to a layer, and never to a smaller one or a multiple of that, even where the two lattices match, so it usually meets the face at many different sites. The work of adhesion is the work to part them, or twice the metal's surface energy if that is less. The contact angle follows from it by the Young–Dupré equation.", "method": "r²SCAN+rVV10 with PAW at 450 eV, in the DFT code. The learned potential PET-MAD searched for the face's reconstruction and the film's placing, and DFT relaxed the lowest that it found, with the ceramic's lower half held and the film's outer layers rigid. There is no dipole correction. Each material's crystal and surface energy, and an insulator's band edges, were calculated once beforehand, and aren't among this design's timed runs.", "check_against_measurements": {"summary": "The work of adhesion was compared with published wetting, mostly read at second hand (Samsonov 1980, Xiao 1996, Nicholas 1998, Frage 2002, and others). Nearly all is of liquid drops, whose works were divided by 0.78, the median ratio of the liquids' measured tensions to the calculated surface energies. Only six pairs on these crystals were scored, too few for a verdict. Changes between Ag, Cu, Co and Ni on TiN were 0.89 J/m² off, against 1.68 for predicting none. The one change of substrate was 2.7 J/m² off, against a single doubtful angle for Co on ZrN, so the least change is supported only for a change of metal. On TiN and TiC, Ag, Cu, Co and Sn came out 0.5 to 1.2 J/m² too high. Pairs that reacted in the laboratory or were disputed were left out, though some are allowed here, such as Co on TiC. The angle was not scored, and the height is unchecked. Those six are all on the rock salt structure. Two that were found later, Cu on Mo₂C and Ag on Ti₂SnC, were missed by 0.1 and 0.2 J/m². The second was calculated to wet fully, so its value is just twice silver's surface energy. The other structures are unchecked, as are films of Sb, Bi and compounds.", "properties": {"work of adhesion": {"bar": "missed, with an error in a change of 1.30 J/m² where at most 0.45 was allowed, on 4 independent changes where 8 were needed", "least_change_taken_as_resolved": "1.5 J/m²"}}}, "warnings": ["This face's ending names its highest atoms, or an ionic crystal's highest cation, which needn't make up its whole outer plane."], "work_of_adhesion_J_per_m2": 1.1, "work_to_part_J_per_m2": 2.21, "work_to_part_before_sides_relax_J_per_m2": 2.26, "work_to_part_by_PET_MAD_J_per_m2": 2.27, "given_back_as_sides_relax_J_per_m2": {"film": 0.05, "ceramic": 0.01}, "contact_angle_degrees": 0, "metal_surface_energy_J_per_m2": 0.55, "ceramic_surface_energy_mean_of_both_faces_J_per_m2": 2.55, "first_layer_above_highest_ceramic_atom_angstrom": 2.57, "first_layer_to_nearest_ceramic_atom": {"Li–Al": {"least_angstrom": 7.21, "mean_angstrom": 7.24, "film_atoms": 11, "film_atoms_near_the_least": 11, "near_means_within_angstrom": 0.35}, "Li–Ti": {"least_angstrom": 2.72, "mean_angstrom": 2.86, "film_atoms": 11, "film_atoms_near_the_least": 11, "near_means_within_angstrom": 0.35}, "Li–N": {"least_angstrom": 3.68, "mean_angstrom": 3.86, "film_atoms": 11, "film_atoms_near_the_least": 11, "near_means_within_angstrom": 0.35}}, "in_the_top_angstrom_of_a_cell_of_the_bare_face": "1 Ti", "area_angstrom2": 91.7, "film_principal_strains": [0.0208, -0.0427], "angle_as_laid_between_film_shortest_in_plane_bond_and_face_shortest_repeat_degrees": 13.9, "k_mesh": [3, 3, 1], "crystals": ["Ti₂AlN is indexed in P63/mmc, with a = 2.971 Å, c = 13.601 Å, as DFT relaxed it. It started from the Materials Project's entry mp-4978, which PET-MAD relaxed first."], "structure_relaxed_by_PET_MAD": {"cell_angstrom": [[-8.913, 0.0, 0.0], [0.0, -10.292, 0.0], [0.0, 0.0, 32.56]], "elements": ["Al", "Al", "Al", "Al", "Al", "Al", "Al", "Al", "Al", "Al", "Al", "Al", "Ti", "Ti", "Ti", "Ti", "Ti", "Ti", "Ti", "Ti", "Ti", "Ti", "Ti", "Ti", "N", "N", "N", "N", "N", "N", "N", "N", "N", "N", "N", "N", "Ti", "Ti", "Ti", "Ti", "Ti", "Ti", "Ti", "Ti", "Ti", "Ti", "Ti", "Ti", "Al", "Al", "Al", "Al", "Al", "Al", "Al", "Al", "Al", "Al", "Al", "Al", "Ti", "Ti", "Ti", "Ti", "Ti", "Ti", "Ti", "Ti", "Ti", "Ti", "Ti", "Ti", "N", "N", "N", "N", "N", "N", "N", "N", "N", "N", "N", "N", "Ti", "Ti", "Ti", "Ti", "Ti", "Ti", "Ti", "Ti", "Ti", "Ti", "Ti", "Ti", "Li", "Li", "Li", "Li", "Li", "Li", "Li", "Li", "Li", "Li", "Li", "Li", "Li", "Li", "Li", "Li", "Li", "Li", "Li", "Li", "Li", "Li", "Li", "Li", "Li", "Li", "Li", "Li", "Li", "Li", "Li", "Li", "Li", "Li", "Li", "Li", "Li", "Li", "Li", "Li", "Li", "Li", "Li", "Li"], "positions_angstrom": [[-7.427, -6.004, 5.5], [-4.456, -6.004, 5.5], [-5.942, -3.431, 5.5], [-7.427, -0.858, 5.5], [-1.485, -6.004, 5.5], [-2.971, -3.431, 5.5], [-4.456, -0.858, 5.5], [-5.942, -8.576, 5.5], [-8.913, -3.431, 5.5], [-1.485, -0.858, 5.5], [-2.971, -8.576, 5.5], [-8.913, -8.576, 5.5], [-5.942, -6.861, 7.725], [-2.971, -6.861, 7.725], [-4.456, -4.288, 7.725], [-5.942, -1.715, 7.725], [0.0, -6.861, 7.725], [-1.485, -4.288, 7.725], [-2.971, -1.715, 7.725], [-4.456, -9.434, 7.725], [-7.427, -4.288, 7.725], [0.0, -1.715, 7.725], [-1.485, -9.434, 7.725], [-7.427, -9.434, 7.725], [-7.427, -7.719, 8.906], [-4.456, -7.719, 8.906], [-5.942, -5.146, 8.906], [-7.427, -2.573, 8.906], [-1.485, -7.719, 8.906], [-2.971, -5.146, 8.906], [-4.456, -2.573, 8.906], [-5.942, -0.0, 8.906], [-8.913, -5.146, 8.906], [-1.485, -2.573, 8.906], [-2.971, -0.0, 8.906], [-8.913, -0.0, 8.906], [-7.427, -6.003, 10.068], [-4.456, -6.003, 10.068], [-5.942, -3.43, 10.068], [-7.427, -0.858, 10.068], [-1.486, -6.003, 10.068], [-2.971, -3.43, 10.068], [-4.456, -0.858, 10.068], [-5.942, -8.576, 10.068], [0.0, -3.43, 10.068], [-1.486, -0.858, 10.068], [-2.971, -8.576, 10.068], [0.0, -8.576, 10.068], [-5.941, -6.861, 12.297], [-2.972, -6.861, 12.297], [-4.458, -4.286, 12.299], [-5.939, -1.713, 12.301], [-0.001, -6.86, 12.297], [-1.487, -4.285, 12.298], [-2.97, -1.713, 12.3], [-4.454, -9.435, 12.3], [-7.426, -4.285, 12.298], [0.003, -1.712, 12.3], [-1.484, -9.433, 12.299], [-7.425, -9.434, 12.299], [-7.428, -6.006, 14.539], [-4.46, -6.006, 14.541], [-5.943, -3.432, 14.549], [-7.42, -0.86, 14.551], [-1.491, -6.005, 14.539], [-2.976, -3.432, 14.549], [-4.45, -0.862, 14.555], [-5.935, -8.584, 14.546], [-0.001, -3.433, 14.543], [-1.481, -0.86, 14.549], [-2.967, -8.583, 14.547], [0.003, -8.58, 14.544], [-7.426, -7.72, 15.681], [-4.452, -7.724, 15.685], [-5.949, -5.151, 15.682], [-7.427, -2.578, 15.688], [-1.487, -7.717, 15.683], [-2.983, -5.144, 15.679], [-4.457, -2.575, 15.695], [-5.929, -0.0, 15.696], [-0.007, -5.149, 15.671], [-1.484, -2.578, 15.68], [-2.956, -0.006, 15.69], [0.008, -0.003, 15.69], [-5.943, -6.878, 16.837], [-2.98, -6.851, 16.833], [-4.487, -4.29, 16.855], [-5.947, -1.715, 16.861], [-0.005, -6.86, 16.839], [-1.499, -4.296, 16.85], [-2.958, -1.726, 16.862], [-4.426, -9.448, 16.86], [-7.449, -4.304, 16.848], [0.003, -1.725, 16.848], [-1.463, -9.428, 16.852], [-7.415, -9.431, 16.856], [-2.727, -7.387, 19.525], [-5.475, -8.931, 19.473], [-3.428, -4.465, 19.493], [-6.066, -6.045, 19.49], [-8.581, -8.201, 19.472], [-2.118, -10.183, 19.494], [-4.478, -1.525, 19.466], [-6.761, -3.32, 19.463], [-0.262, -5.318, 19.461], [-7.727, -0.661, 19.427], [-1.174, -2.567, 19.452], [-1.174, -7.668, 22.158], [-3.632, -9.521, 22.104], [-1.948, -4.88, 22.141], [-4.425, -6.695, 22.106], [-6.897, -8.549, 22.148], [-0.378, -0.174, 22.086], [-2.796, -2.071, 22.102], [-5.227, -3.867, 22.101], [-7.653, -5.768, 22.139], [-6.072, -1.045, 22.098], [-8.46, -2.975, 22.08], [-2.79, -7.18, 24.604], [-5.22, -9.051, 24.604], [-3.6, -4.373, 24.604], [-6.031, -6.244, 24.604], [-8.461, -8.115, 24.604], [-1.979, -9.987, 24.604], [-4.41, -1.566, 24.604], [-6.841, -3.437, 24.604], [-0.359, -5.309, 24.604], [-7.651, -0.631, 24.604], [-1.169, -2.502, 24.604], [-1.169, -7.648, 27.06], [-3.6, -9.519, 27.06], [-1.979, -4.841, 27.06], [-4.41, -6.712, 27.06], [-6.841, -8.583, 27.06], [-0.359, -0.163, 27.06], [-2.79, -2.034, 27.06], [-5.22, -3.905, 27.06], [-7.651, -5.776, 27.06], [-6.031, -1.098, 27.06], [-8.461, -2.97, 27.06]]}, "structure_relaxed_by_DFT": {"cell_angstrom": [[-8.913, 0.0, 0.0], [0.0, -10.292, 0.0], [0.0, 0.0, 32.56]], "elements": ["Al", "Al", "Al", "Al", "Al", "Al", "Al", "Al", "Al", "Al", "Al", "Al", "Ti", "Ti", "Ti", "Ti", "Ti", "Ti", "Ti", "Ti", "Ti", "Ti", "Ti", "Ti", "N", "N", "N", "N", "N", "N", "N", "N", "N", "N", "N", "N", "Ti", "Ti", "Ti", "Ti", "Ti", "Ti", "Ti", "Ti", "Ti", "Ti", "Ti", "Ti", "Al", "Al", "Al", "Al", "Al", "Al", "Al", "Al", "Al", "Al", "Al", "Al", "Ti", "Ti", "Ti", "Ti", "Ti", "Ti", "Ti", "Ti", "Ti", "Ti", "Ti", "Ti", "N", "N", "N", "N", "N", "N", "N", "N", "N", "N", "N", "N", "Ti", "Ti", "Ti", "Ti", "Ti", "Ti", "Ti", "Ti", "Ti", "Ti", "Ti", "Ti", "Li", "Li", "Li", "Li", "Li", "Li", "Li", "Li", "Li", "Li", "Li", "Li", "Li", "Li", "Li", "Li", "Li", "Li", "Li", "Li", "Li", "Li", "Li", "Li", "Li", "Li", "Li", "Li", "Li", "Li", "Li", "Li", "Li", "Li", "Li", "Li", "Li", "Li", "Li", "Li", "Li", "Li", "Li", "Li"], "positions_angstrom": [[-7.427, -6.004, 5.5], [-4.456, -6.004, 5.5], [-5.942, -3.431, 5.5], [-7.427, -0.858, 5.5], [-1.485, -6.004, 5.5], [-2.971, -3.431, 5.5], [-4.456, -0.858, 5.5], [-5.942, -8.576, 5.5], [-8.913, -3.431, 5.5], [-1.485, -0.858, 5.5], [-2.971, -8.576, 5.5], [-8.913, -8.576, 5.5], [-5.942, -6.861, 7.725], [-2.971, -6.861, 7.725], [-4.456, -4.288, 7.725], [-5.942, -1.715, 7.725], [0.0, -6.861, 7.725], [-1.485, -4.288, 7.725], [-2.971, -1.715, 7.725], [-4.456, -9.434, 7.725], [-7.427, -4.288, 7.725], [0.0, -1.715, 7.725], [-1.485, -9.434, 7.725], [-7.427, -9.434, 7.725], [-7.427, -7.719, 8.906], [-4.456, -7.719, 8.906], [-5.942, -5.146, 8.906], [-7.427, -2.573, 8.906], [-1.485, -7.719, 8.906], [-2.971, -5.146, 8.906], [-4.456, -2.573, 8.906], [-5.942, -0.0, 8.906], [-8.913, -5.146, 8.906], [-1.485, -2.573, 8.906], [-2.971, -0.0, 8.906], [-8.913, -0.0, 8.906], [-7.427, -6.003, 10.068], [-4.456, -6.003, 10.068], [-5.942, -3.43, 10.068], [-7.427, -0.858, 10.068], [-1.486, -6.003, 10.068], [-2.971, -3.43, 10.068], [-4.456, -0.858, 10.068], [-5.942, -8.576, 10.068], [0.0, -3.43, 10.068], [-1.486, -0.858, 10.068], [-2.971, -8.576, 10.068], [0.0, -8.576, 10.068], [-5.942, -6.863, 12.296], [-2.972, -6.863, 12.297], [-4.456, -4.287, 12.298], [-5.938, -1.716, 12.299], [-0.001, -6.862, 12.295], [-1.488, -4.286, 12.297], [-2.969, -1.716, 12.299], [-4.454, -9.437, 12.299], [-7.426, -4.286, 12.296], [0.002, -1.714, 12.298], [-1.484, -9.435, 12.298], [-7.425, -9.435, 12.298], [-7.427, -6.004, 14.538], [-4.457, -6.003, 14.542], [-5.944, -3.429, 14.546], [-7.423, -0.857, 14.545], [-1.489, -6.004, 14.539], [-2.975, -3.43, 14.548], [-4.45, -0.86, 14.551], [-5.932, -8.579, 14.543], [-0.002, -3.429, 14.543], [-1.481, -0.858, 14.548], [-2.965, -8.578, 14.546], [0.005, -8.577, 14.54], [-7.423, -7.72, 15.708], [-4.45, -7.722, 15.719], [-5.948, -5.148, 15.712], [-7.429, -2.574, 15.715], [-1.483, -7.716, 15.716], [-2.982, -5.142, 15.714], [-4.459, -2.572, 15.723], [-5.93, 0.001, 15.72], [-0.005, -5.147, 15.703], [-1.484, -2.574, 15.715], [-2.958, -0.002, 15.723], [0.01, -0.0, 15.718], [-5.941, -6.873, 16.842], [-2.973, -6.849, 16.844], [-4.487, -4.28, 16.857], [-5.951, -1.708, 16.86], [0.003, -6.861, 16.84], [-1.498, -4.291, 16.848], [-2.963, -1.723, 16.864], [-4.43, -9.445, 16.863], [-7.445, -4.294, 16.847], [0.007, -1.712, 16.854], [-1.459, -9.425, 16.853], [-7.409, -9.43, 16.852], [-2.764, -7.341, 19.516], [-5.426, -8.956, 19.438], [-3.455, -4.432, 19.442], [-6.022, -6.089, 19.48], [-8.564, -8.208, 19.416], [-2.105, -10.146, 19.445], [-4.457, -1.548, 19.41], [-6.782, -3.347, 19.417], [-0.285, -5.325, 19.396], [-7.702, -0.671, 19.394], [-1.183, -2.559, 19.387], [-1.166, -7.667, 22.099], [-3.632, -9.518, 22.043], [-1.959, -4.867, 22.071], [-4.422, -6.701, 22.074], [-6.881, -8.565, 22.085], [-0.378, -0.171, 22.024], [-2.791, -2.053, 22.039], [-5.22, -3.885, 22.041], [-7.659, -5.769, 22.074], [-6.052, -1.072, 22.039], [-8.464, -2.972, 22.019], [-2.794, -7.179, 24.559], [-5.225, -9.05, 24.559], [-3.605, -4.372, 24.559], [-6.036, -6.243, 24.559], [-8.466, -8.114, 24.559], [-1.984, -9.986, 24.559], [-4.415, -1.565, 24.559], [-6.846, -3.436, 24.559], [-0.364, -5.308, 24.559], [-7.656, -0.63, 24.559], [-1.174, -2.501, 24.559], [-1.174, -7.647, 27.015], [-3.605, -9.518, 27.015], [-1.984, -4.84, 27.015], [-4.415, -6.711, 27.015], [-6.846, -8.582, 27.015], [-0.364, -0.162, 27.015], [-2.794, -2.033, 27.015], [-5.225, -3.904, 27.015], [-7.656, -5.775, 27.015], [-6.035, -1.097, 27.015], [-8.466, -2.969, 27.015]]}, "work_of_adhesion_is_capped": "The calculated work to part is larger than the metal's own work of cohesion, so the work of adhesion is the latter. The work to part is the interface's, and a margin of under about 0.1 J/m² doesn't settle which would break first.", "run_times": ["search of a film's placings with PET-MAD (140 atoms): 45 s on 16 vCPUs (AMD EPYC).", "r²SCAN+rVV10 relaxation of a slab, 5 runs (44 to 140 atoms): 28 to 196 s each on 16 vCPUs (AMD EPYC)."]}